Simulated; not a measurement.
{"material": "AuCu₃ on β-Ga₂O₃(001)", "family": "contacts to zinc oxide and gallium oxide", "design": {"semiconductor": "beta-Ga2O3", "face": "(001)", "contact": "AuCu3"}, "name": "AuCu₃ on β-Ga₂O₃(001)", "semiconductor": "beta-Ga2O3", "semiconductor_face": "(001)", "contact": "AuCu3", "contact_structure": "relaxed from COD 9013496", "contact_space_group": "Pm-3m", "spin": "none, so any magnetic order is left out", "terminating_element": null, "segregated_element": null, "method": "Periodic cells of alternating semiconductor and contact, each with two interfaces and its own orientation of the contact, which takes the strain. The learned potential PET-MAD chose each cell's endings and arrangement. The DFT code then relaxed all but the semiconductor's middle in r²SCAN (PAW, 480 eV). A barrier joins r²SCAN's Fermi level to the bulk's HSE06 band edges through the electrostatic potential in that middle. It and the interface energy are means of the cell's two interfaces. The interface energy is against the bulk semiconductor and the strained contact, whose strain energy is the learned potential's, at the chemical potentials given, which are in the middle of any range that is left free, and against the pure element for any added atoms. That with no reservoir has each cell at the potentials that favour it least, of those that the two crystals allow. A relaxation has settled once its forces are under 0.12 eV/Å and the next step promises under 0.03 eV, or once they are under 0.35 eV/Å and two steps have gained under 0.03 eV.", "check_against_measurements": {"summary": "This method failed its comparison with measurements on such contacts. Against published electron barriers of 28 contacts on ZnO and β-Ga₂O₃, it was 0.57 eV off (root mean square), and 0.28 eV too low on average. The difference between two contacts was 0.75 eV off, which is worse than the 0.25 eV of predicting none, as it makes barriers vary with the metal far more than measured ones do. Compounds and interface energies are unchecked. That comparison came before the search was made to favour stoichiometric faces, and a rerun of most of its cases was still worse than predicting none. The calculated gaps of ZnO and β-Ga₂O₃ are only 2.50 and 4.19 eV, against a measured 3.35 (as quoted in Allen's thesis, University of Canterbury, 2008) and 4.88 (as quoted by Mock et al., Physical Review B 96, 245205, 2017), so hole barriers are probably too low. So these values are this method's, and aren't known to be a real contact's.", "properties": {}}, "notes": ["with one cell, the barrier is that of the arrangement found, and another search could give a different one", "every interface is clean and at 0 K; the search lets the outer 3 to 4 Å of each crystal mix, which for a reactive metal can take up most or all of the contact, as that may be only 11 Å thick", "the search is short and can miss the lowest arrangement, and the barriers have no image lowering or band bending", "the k-mesh is shifted to leave out the zone's centre, so states at a band's very edge aren't sampled; a negative barrier means that the Fermi level lies in the band, and its size is rough", "in choosing the cells, any more or less O than a stoichiometric face has was priced at whichever end of the semiconductor's range of chemical potentials favours it least"], "caution": "Some of these results are doubtful; see the notes after them.", "electron_barrier_eV": 1.43, "hole_barrier_eV": 2.76, "hse06_band_gap_eV": 4.19, "interface_energy_J_per_m2": 1.89, "interface_energy_with_no_reservoir_J_per_m2": 1.9, "values_are": "means over the cells", "cells_without_a_result": 0, "barrier_standard_error_eV": 0.27, "barrier_standard_error_is": "from the 0.27 eV by which such a contact's cells usually scatter", "chemical_potentials_against_the_elements_eV": {"Ga": -2.61, "O": -1.74, "Au": -0.08, "Cu": -0.03}, "cells": [{"contact_face": "(110)", "contact_strains_percent": [0.6, -6.2], "area_angstrom2": 74.5, "formula": "Au20Cu64Ga64O96", "electron_barrier_eV": 1.43, "hole_barrier_eV": 2.76, "interface_energy_J_per_m2": 1.89, "rough_electron_barriers_at_the_semiconductors_upper_and_lower_faces_from_the_field_in_its_middle_eV": [1.36, 1.5], "k_mesh": [4, 2, 1], "largest_force_eV_per_angstrom": 0.097, "relaxation_settled": true, "thickest_mixed_layer_angstrom": 0.0, "contact_atoms": 84, "contact_atoms_over_3.6_angstrom_from_the_semiconductors": 58, "structure_from_the_learned_potential": {"lattice_angstrom": [[-1.519, 6.128, 0.0], [-12.153, 0.0, 0.0], [-0.175, -0.045, 37.384]], "species": ["Cu", "Cu", "Cu", "Cu", "Cu", "Cu", "Cu", "Au", "Cu", "Au", "Cu", "Au", "Cu", "Cu", "Cu", "Au", "Cu", "Cu", "Cu", "Cu", "O", "O", "O", "O", "Ga", "Ga", "Ga", "Ga", "O", "O", "O", "O", "Ga", "Ga", "Ga", "Ga", "O", "O", "O", "O", "O", "O", "O", "O", "Ga", "Ga", "Ga", "Ga", "O", "O", "O", "O", "Ga", "Ga", "Ga", "Ga", "O", "O", "O", "O", "O", "O", "O", "O", "Ga", "Ga", "Ga", "Ga", "O", "O", "O", "O", "Ga", "Ga", "Ga", "Ga", "O", "O", "O", "O", "O", "O", "O", "O", "Ga", "Ga", "Ga", "Ga", "O", "O", "O", "O", "Ga", "Ga", "Ga", "Ga", "O", "O", "O", "O", "O", "O", "O", "O", "Ga", "Ga", "Ga", "Ga", "O", "O", "O", "O", "Ga", "Ga", "Ga", "Ga", "O", "O", "O", "O", "O", "O", "O", "O", "Ga", "Ga", "Ga", "Ga", "O", "O", "O", "O", "Ga", "Ga", "Ga", "Ga", "O", "O", "O", "O", "O", "O", "O", "O", "Ga", "Ga", "Ga", "Ga", "O", "O", "O", "O", "Ga", "Ga", "Ga", "Ga", "O", "O", "O", "O", "O", "O", "O", "O", "Ga", "Ga", "Ga", "Ga", "O", "O", "O", "O", "Ga", "Ga", "Ga", "Ga", "O", "O", "O", "O", "Cu", "Cu", "Cu", "Cu", "Cu", "Cu", "Cu", "Cu", "Cu", "Au", "Au", "Au", "Cu", "Cu", "Cu", "Au", "Cu", "Cu", "Cu", "Cu", "Cu", "Cu", "Cu", "Cu", "Cu", "Cu", "Cu", "Cu", "Au", "Au", "Au", "Au", "Cu", "Cu", "Cu", "Cu", "Cu", "Cu", "Cu", "Cu", "Cu", "Cu", "Cu", "Cu", "Au", "Au", "Au", "Au", "Cu", "Cu", "Cu", "Cu", "Cu", "Cu", "Cu", "Cu", "Cu", "Cu", "Cu", "Cu", "Au", "Au", "Au", "Au"], "cartesian_positions_angstrom": [[-7.526, 2.459, -14.447], [-4.165, 1.014, -14.438], [-6.498, 4.866, -14.442], [-10.97, 4.146, -14.344], [-11.898, 1.803, -14.31], [-2.155, 5.563, -14.312], [-8.618, 0.326, -14.194], [-2.827, 3.126, -13.636], [-4.364, 5.351, -13.383], [-6.356, 0.52, -13.042], [-5.439, 3.04, -13.022], [-9.791, 2.382, -12.899], [-10.868, 0.045, -12.658], [-7.895, 3.973, -12.634], [-1.384, 1.129, -12.535], [-12.466, 3.586, -12.371], [-3.903, 1.36, -12.069], [-10.009, 5.02, -12.058], [-2.565, 4.873, -11.832], [-5.985, 4.872, -11.704], [-10.652, 0.191, -10.73], [-7.644, 0.08, -10.736], [-1.494, 0.222, -10.695], [-4.518, 0.254, -10.599], [-4.638, 3.388, -10.216], [-7.588, 3.389, -10.248], [-10.663, 3.377, -10.196], [-1.517, 3.379, -10.121], [-3.078, 2.381, -9.968], [-9.12, 2.394, -9.92], [-6.12, 2.328, -9.834], [-12.156, 2.382, -9.731], [-9.135, 0.467, -9.564], [-6.148, 0.437, -9.51], [-12.11, 0.467, -9.499], [-3.016, 0.475, -9.383], [-10.658, 4.689, -8.853], [-7.592, 4.69, -8.862], [-4.542, 4.679, -8.846], [-1.532, 4.703, -8.809], [-7.614, 0.613, -8.125], [-10.627, 0.623, -8.112], [-1.525, 0.63, -8.094], [-4.547, 0.612, -8.07], [-9.125, 4.845, -7.43], [-12.146, 4.856, -7.409], [-6.089, 4.845, -7.408], [-3.033, 4.838, -7.4], [-3.033, 2.926, -7.138], [-9.116, 2.937, -7.131], [-6.08, 2.941, -7.104], [-12.153, 2.952, -7.065], [-7.599, 1.946, -6.807], [-10.632, 1.953, -6.796], [-4.561, 1.957, -6.785], [-1.513, 1.958, -6.774], [-1.52, 5.222, -6.261], [-10.63, 5.216, -6.267], [-7.608, 5.207, -6.27], [-4.555, 5.196, -6.268], [-10.632, 1.478, -5.028], [-7.596, 1.483, -5.034], [-4.555, 1.481, -5.022], [-1.523, 1.471, -5.019], [-1.519, 4.751, -4.484], [-10.634, 4.751, -4.484], [-7.596, 4.751, -4.484], [-4.557, 4.751, -4.484], [-12.153, 3.757, -4.196], [-9.115, 3.757, -4.196], [-6.076, 3.757, -4.196], [-3.038, 3.757, -4.196], [-12.153, 1.848, -3.866], [-9.115, 1.848, -3.866], [-6.076, 1.848, -3.866], [-3.038, 1.848, -3.866], [-1.519, 6.085, -3.178], [-10.634, 6.085, -3.178], [-7.596, 6.085, -3.178], [-4.557, 6.085, -3.178], [-10.634, 2.013, -2.462], [-7.596, 2.013, -2.462], [-4.557, 2.013, -2.462], [-1.519, 2.013, -2.462], [-10.634, 0.123, -1.775], [-7.596, 0.123, -1.775], [-4.557, 0.123, -1.775], [-1.519, 0.123, -1.775], [-12.153, 4.341, -1.445], [-9.115, 4.341, -1.445], [-6.076, 4.341, -1.445], [-3.038, 4.341, -1.445], [-10.634, 3.348, -1.156], [-7.596, 3.348, -1.156], [-4.557, 3.348, -1.156], [-1.519, 3.348, -1.156], [-12.153, 0.476, -0.616], [-9.115, 0.476, -0.616], [-6.076, 0.476, -0.616], [-3.038, 0.476, -0.616], [-10.634, 2.88, 0.616], [-7.596, 2.88, 0.616], [-4.557, 2.88, 0.616], [-1.519, 2.88, 0.616], [-12.153, 0.008, 1.156], [-9.115, 0.008, 1.156], [-6.076, 0.008, 1.156], [-3.038, 0.008, 1.156], [-12.153, 5.143, 1.445], [-9.115, 5.143, 1.445], [-6.076, 5.143, 1.445], [-3.038, 5.143, 1.445], [-12.153, 3.233, 1.775], [-9.115, 3.233, 1.775], [-6.076, 3.233, 1.775], [-3.038, 3.233, 1.775], [-12.153, 1.343, 2.462], [-9.115, 1.343, 2.462], [-6.076, 1.343, 2.462], [-3.038, 1.343, 2.462], [-10.634, 3.399, 3.178], [-7.596, 3.399, 3.178], [-4.557, 3.399, 3.178], [-1.519, 3.399, 3.178], [-10.634, 1.509, 3.866], [-7.596, 1.509, 3.866], [-4.557, 1.509, 3.866], [-1.519, 1.509, 3.866], [-12.153, 5.727, 4.196], [-9.115, 5.727, 4.196], [-6.076, 5.727, 4.196], [-3.038, 5.727, 4.196], [-10.634, 4.734, 4.484], [-7.596, 4.734, 4.484], [-4.557, 4.734, 4.484], [-1.519, 4.734, 4.484], [-12.154, 1.88, 5.026], [-9.112, 1.884, 5.019], [-6.073, 1.877, 5.034], [-3.042, 1.874, 5.032], [-10.631, 4.267, 6.26], [-7.583, 4.284, 6.269], [-4.569, 4.294, 6.281], [-1.522, 4.259, 6.262], [-9.119, 1.388, 6.773], [-12.153, 1.397, 6.79], [-6.072, 1.409, 6.8], [-3.03, 1.418, 6.804], [-10.634, 0.396, 7.07], [-1.52, 0.406, 7.099], [-7.593, 0.422, 7.105], [-4.553, 0.447, 7.177], [-9.117, 4.64, 7.399], [-3.034, 4.628, 7.411], [-12.152, 4.619, 7.405], [-6.078, 4.666, 7.424], [-9.1, 2.73, 8.072], [-12.158, 2.73, 8.101], [-3.066, 2.755, 8.106], [-6.059, 2.736, 8.131], [-7.602, 4.808, 8.817], [-10.616, 4.763, 8.828], [-1.501, 4.792, 8.835], [-4.607, 4.82, 8.894], [-7.595, 2.883, 9.409], [-10.615, 2.867, 9.477], [-1.54, 2.91, 9.507], [-4.603, 2.94, 9.561], [-10.612, 0.974, 9.753], [-1.54, 0.989, 9.786], [-7.573, 0.971, 9.867], [-4.587, 1.005, 10.09], [-13.656, 6.132, 10.147], [-10.634, 6.089, 10.162], [-4.514, 6.099, 10.235], [-7.636, 6.031, 10.234], [-3.06, 3.277, 10.627], [-9.062, 3.094, 10.674], [-12.127, 3.092, 10.717], [-6.191, 3.226, 10.748], [-11.841, 4.668, 11.816], [-9.132, 4.557, 11.891], [-6.605, 4.656, 12.033], [-7.621, 2.375, 12.171], [-12.064, 1.805, 12.259], [-4.222, 0.888, 12.247], [-2.265, 5.594, 12.349], [-3.262, 3.123, 12.464], [-8.888, 0.271, 12.595], [-6.489, 0.295, 13.42], [-4.522, 5.124, 13.483], [-9.852, 2.466, 13.592], [-2.011, 1.315, 13.596], [-5.498, 2.73, 13.571], [-10.959, 0.054, 13.693], [-1.099, 3.697, 13.729], [-7.611, 2.458, 14.81], [-4.27, 0.935, 14.831], [-11.115, 4.198, 14.96], [-6.692, 4.735, 14.852], [-3.351, 3.252, 14.938], [-12.025, 1.828, 14.998], [-2.408, 5.581, 15.012], [-8.642, 0.314, 15.035], [-9.874, 2.164, 16.296], [-1.147, 3.682, 16.371], [-4.584, 5.198, 16.254], [-6.406, 0.573, 16.2], [-12.359, 5.997, 16.365], [-2.102, 1.372, 16.309], [-5.511, 2.88, 16.302], [-8.882, 4.419, 16.173], [-11.071, 4.05, 17.64], [-8.612, 0.203, 17.632], [-2.382, 5.591, 17.677], [-12.068, 1.763, 17.684], [-4.281, 0.979, 17.624], [-3.322, 3.286, 17.644], [-7.707, 2.512, 17.603], [-6.762, 4.813, 17.614], [-12.322, 5.964, 19.051], [-2.089, 1.371, 19.031], [-5.516, 2.905, 18.993], [-8.93, 4.437, 18.997], [-1.119, 3.672, 19.018], [-4.569, 5.197, 18.958], [-6.466, 0.611, 18.978], [-9.867, 2.134, 19.009], [-12.058, 1.755, 20.382], [-11.1, 4.055, 20.386], [-3.294, 3.272, 20.334], [-2.364, 5.582, 20.345], [-6.765, 4.828, 20.328], [-4.265, 0.991, 20.328], [-8.64, 0.229, 20.384], [-7.698, 2.544, 20.345], [-1.151, 3.653, 21.756], [-4.527, 5.194, 21.587], [-6.482, 0.616, 21.675], [-9.899, 2.151, 21.731], [-2.08, 1.345, 21.75], [-5.464, 2.912, 21.668], [-8.939, 4.456, 21.787], [-12.358, 5.966, 21.76]]}, "structure_relaxed_in_r2scan": {"lattice_angstrom": [[-1.519, 6.128, 0.0], [-12.153, 0.0, 0.0], [-0.159, -0.08, 37.417]], "species": ["Cu", "Cu", "Cu", "Cu", "Cu", "Cu", "Cu", "Au", "Cu", "Au", "Cu", "Au", "Cu", "Cu", "Cu", "Au", "Cu", "Cu", "Cu", "Cu", "O", "O", "O", "O", "Ga", "Ga", "Ga", "Ga", "O", "O", "O", "O", "Ga", "Ga", "Ga", "Ga", "O", "O", "O", "O", "O", "O", "O", "O", "Ga", "Ga", "Ga", "Ga", "O", "O", "O", "O", "Ga", "Ga", "Ga", "Ga", "O", "O", "O", "O", "O", "O", "O", "O", "Ga", "Ga", "Ga", "Ga", "O", "O", "O", "O", "Ga", "Ga", "Ga", "Ga", "O", "O", "O", "O", "O", "O", "O", "O", "Ga", "Ga", "Ga", "Ga", "O", "O", "O", "O", "Ga", "Ga", "Ga", "Ga", "O", "O", "O", "O", "O", "O", "O", "O", "Ga", "Ga", "Ga", "Ga", "O", "O", "O", "O", "Ga", "Ga", "Ga", "Ga", "O", "O", "O", "O", "O", "O", "O", "O", "Ga", "Ga", "Ga", "Ga", "O", "O", "O", "O", "Ga", "Ga", "Ga", "Ga", "O", "O", "O", "O", "O", "O", "O", "O", "Ga", "Ga", "Ga", "Ga", "O", "O", "O", "O", "Ga", "Ga", "Ga", "Ga", "O", "O", "O", "O", "O", "O", "O", "O", "Ga", "Ga", "Ga", "Ga", "O", "O", "O", "O", "Ga", "Ga", "Ga", "Ga", "O", "O", "O", "O", "Cu", "Cu", "Cu", "Cu", "Cu", "Cu", "Cu", "Cu", "Cu", "Au", "Au", "Au", "Cu", "Cu", "Cu", "Au", "Cu", "Cu", "Cu", "Cu", "Cu", "Cu", "Cu", "Cu", "Cu", "Cu", "Cu", "Cu", "Au", "Au", "Au", "Au", "Cu", "Cu", "Cu", "Cu", "Cu", "Cu", "Cu", "Cu", "Cu", "Cu", "Cu", "Cu", "Au", "Au", "Au", "Au", "Cu", "Cu", "Cu", "Cu", "Cu", "Cu", "Cu", "Cu", "Cu", "Cu", "Cu", "Cu", "Au", "Au", "Au", "Au"], "cartesian_positions_angstrom": [[-7.532, 2.496, -14.468], [-4.178, 1.028, -14.497], [-6.516, 4.882, -14.478], [-10.993, 4.183, -14.358], [-11.887, 1.821, -14.304], [-2.119, 5.567, -14.284], [-8.648, 0.36, -14.223], [-2.824, 3.114, -13.64], [-4.356, 5.362, -13.465], [-6.379, 0.524, -13.09], [-5.431, 3.017, -13.058], [-9.772, 2.439, -12.949], [-10.842, 0.105, -12.636], [-7.854, 4.015, -12.63], [-1.39, 1.121, -12.526], [-12.471, 3.642, -12.356], [-3.935, 1.283, -12.124], [-10.003, 5.033, -12.064], [-2.673, 4.834, -11.818], [-5.89, 4.862, -11.722], [-10.654, 0.208, -10.716], [-7.649, 0.072, -10.721], [-1.488, 0.228, -10.685], [-4.508, 0.237, -10.593], [-4.606, 3.386, -10.223], [-7.586, 3.4, -10.267], [-10.685, 3.366, -10.203], [-1.5, 3.371, -10.125], [-3.063, 2.379, -9.903], [-9.121, 2.405, -9.933], [-6.11, 2.338, -9.845], [-12.153, 2.366, -9.67], [-9.135, 0.48, -9.567], [-6.144, 0.444, -9.528], [-12.108, 0.464, -9.499], [-3.011, 0.482, -9.388], [-10.659, 4.689, -8.842], [-7.591, 4.694, -8.851], [-4.542, 4.685, -8.821], [-1.525, 4.706, -8.791], [-7.61, 0.622, -8.122], [-10.616, 0.625, -8.098], [-1.528, 0.628, -8.076], [-4.552, 0.62, -8.065], [-9.123, 4.853, -7.448], [-12.142, 4.863, -7.417], [-6.088, 4.856, -7.423], [-3.033, 4.848, -7.406], [-3.033, 2.94, -7.098], [-9.115, 2.946, -7.116], [-6.08, 2.95, -7.09], [-12.152, 2.964, -7.025], [-7.598, 1.954, -6.813], [-10.632, 1.962, -6.799], [-4.562, 1.965, -6.789], [-1.512, 1.966, -6.776], [-1.517, 5.225, -6.251], [-10.624, 5.213, -6.261], [-7.608, 5.203, -6.265], [-4.558, 5.197, -6.258], [-10.631, 1.492, -5.022], [-7.596, 1.5, -5.03], [-4.557, 1.496, -5.017], [-1.522, 1.484, -5.012], [-1.519, 4.751, -4.484], [-10.634, 4.751, -4.484], [-7.596, 4.751, -4.484], [-4.557, 4.751, -4.484], [-12.153, 3.757, -4.196], [-9.115, 3.757, -4.196], [-6.076, 3.757, -4.196], [-3.038, 3.757, -4.196], [-12.153, 1.848, -3.866], [-9.115, 1.848, -3.866], [-6.076, 1.848, -3.866], [-3.038, 1.848, -3.866], [-1.519, 6.085, -3.178], [-10.634, 6.085, -3.178], [-7.596, 6.085, -3.178], [-4.557, 6.085, -3.178], [-10.634, 2.013, -2.462], [-7.596, 2.013, -2.462], [-4.557, 2.013, -2.462], [-1.519, 2.013, -2.462], [-10.634, 0.123, -1.775], [-7.596, 0.123, -1.775], [-4.557, 0.123, -1.775], [-1.519, 0.123, -1.775], [-12.153, 4.341, -1.445], [-9.115, 4.341, -1.445], [-6.076, 4.341, -1.445], [-3.038, 4.341, -1.445], [-10.634, 3.348, -1.156], [-7.596, 3.348, -1.156], [-4.557, 3.348, -1.156], [-1.519, 3.348, -1.156], [-12.153, 0.476, -0.616], [-9.115, 0.476, -0.616], [-6.076, 0.476, -0.616], [-3.038, 0.476, -0.616], [-10.634, 2.88, 0.616], [-7.596, 2.88, 0.616], [-4.557, 2.88, 0.616], [-1.519, 2.88, 0.616], [-12.153, 0.008, 1.156], [-9.115, 0.008, 1.156], [-6.076, 0.008, 1.156], [-3.038, 0.008, 1.156], [-12.153, 5.143, 1.445], [-9.115, 5.143, 1.445], [-6.076, 5.143, 1.445], [-3.038, 5.143, 1.445], [-12.153, 3.233, 1.775], [-9.115, 3.233, 1.775], [-6.076, 3.233, 1.775], [-3.038, 3.233, 1.775], [-12.153, 1.343, 2.462], [-9.115, 1.343, 2.462], [-6.076, 1.343, 2.462], [-3.038, 1.343, 2.462], [-10.634, 3.399, 3.178], [-7.596, 3.399, 3.178], [-4.557, 3.399, 3.178], [-1.519, 3.399, 3.178], [-10.634, 1.509, 3.866], [-7.596, 1.509, 3.866], [-4.557, 1.509, 3.866], [-1.519, 1.509, 3.866], [-12.153, 5.727, 4.196], [-9.115, 5.727, 4.196], [-6.076, 5.727, 4.196], [-3.038, 5.727, 4.196], [-10.634, 4.734, 4.484], [-7.596, 4.734, 4.484], [-4.557, 4.734, 4.484], [-1.519, 4.734, 4.484], [-12.155, 1.859, 5.022], [-9.113, 1.868, 5.01], [-6.074, 1.861, 5.028], [-3.041, 1.856, 5.026], [-10.631, 4.261, 6.249], [-7.582, 4.279, 6.257], [-4.569, 4.296, 6.276], [-1.527, 4.258, 6.253], [-9.123, 1.377, 6.773], [-12.156, 1.38, 6.796], [-6.074, 1.4, 6.803], [-3.032, 1.405, 6.807], [-10.636, 0.381, 7.043], [-1.524, 0.393, 7.088], [-7.596, 0.411, 7.078], [-4.555, 0.434, 7.147], [-9.114, 4.631, 7.405], [-3.037, 4.614, 7.432], [-12.155, 4.605, 7.412], [-6.08, 4.656, 7.439], [-9.099, 2.724, 8.053], [-12.16, 2.717, 8.092], [-3.064, 2.739, 8.099], [-6.063, 2.73, 8.12], [-7.604, 4.811, 8.794], [-10.623, 4.758, 8.798], [-1.503, 4.78, 8.816], [-4.602, 4.807, 8.886], [-7.604, 2.88, 9.405], [-10.617, 2.863, 9.477], [-1.542, 2.889, 9.511], [-4.611, 2.922, 9.571], [-10.611, 0.971, 9.726], [-1.533, 0.972, 9.823], [-7.584, 0.97, 9.849], [-4.591, 1.004, 10.067], [-13.636, 6.109, 10.17], [-10.637, 6.077, 10.164], [-4.528, 6.08, 10.271], [-7.646, 6.029, 10.266], [-3.063, 3.268, 10.616], [-9.073, 3.116, 10.638], [-12.128, 3.109, 10.7], [-6.209, 3.222, 10.734], [-11.906, 4.713, 11.803], [-9.124, 4.549, 11.897], [-6.578, 4.66, 12.022], [-7.62, 2.405, 12.18], [-12.068, 1.877, 12.282], [-4.197, 0.897, 12.285], [-2.262, 5.636, 12.379], [-3.245, 3.129, 12.455], [-8.884, 0.288, 12.59], [-6.488, 0.307, 13.403], [-4.503, 5.126, 13.481], [-9.833, 2.493, 13.61], [-2.03, 1.335, 13.633], [-5.477, 2.735, 13.56], [-10.949, 0.074, 13.708], [-1.103, 3.714, 13.74], [-7.589, 2.45, 14.79], [-4.272, 0.931, 14.871], [-11.118, 4.2, 14.974], [-6.689, 4.729, 14.832], [-3.35, 3.257, 14.951], [-12.027, 1.837, 15.0], [-2.399, 5.595, 15.023], [-8.643, 0.315, 15.027], [-9.884, 2.166, 16.31], [-1.14, 3.682, 16.384], [-4.584, 5.194, 16.244], [-6.412, 0.567, 16.205], [-12.353, 5.999, 16.375], [-2.097, 1.37, 16.326], [-5.519, 2.88, 16.3], [-8.876, 4.413, 16.148], [-11.068, 4.053, 17.647], [-8.603, 0.206, 17.632], [-2.378, 5.588, 17.673], [-12.062, 1.768, 17.686], [-4.281, 0.973, 17.618], [-3.324, 3.28, 17.646], [-7.711, 2.511, 17.612], [-6.768, 4.807, 17.616], [-12.316, 5.959, 19.056], [-2.084, 1.362, 19.055], [-5.512, 2.9, 18.992], [-8.924, 4.432, 19.006], [-1.119, 3.666, 19.031], [-4.564, 5.193, 18.951], [-6.458, 0.601, 18.984], [-9.871, 2.133, 19.025], [-12.061, 1.745, 20.387], [-11.103, 4.048, 20.392], [-3.286, 3.257, 20.344], [-2.363, 5.567, 20.35], [-6.757, 4.822, 20.33], [-4.255, 0.989, 20.322], [-8.638, 0.221, 20.379], [-7.693, 2.538, 20.339], [-1.141, 3.631, 21.783], [-4.531, 5.179, 21.569], [-6.488, 0.609, 21.67], [-9.896, 2.144, 21.735], [-2.053, 1.313, 21.799], [-5.457, 2.901, 21.671], [-8.943, 4.45, 21.788], [-12.358, 5.954, 21.757]]}}], "notes_on_the_results": {"notes": ["the valence edge is the highest level on the k-mesh, without spin–orbit coupling, so the gap and the hole barrier may be a little over this method's converged values"]}, "run_times": ["structure search with the learned potential PET-MAD (244 atoms): 1,514 s on 16 vCPUs (AMD EPYC).", "r²SCAN relaxation (244 atoms): 791 s on 16 vCPUs (AMD EPYC).", "r²SCAN single point (244 atoms): 1,701 s on 16 vCPUs (AMD EPYC)."]}